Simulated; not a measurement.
{"material": "amorphous SiO₂/largely crystalline HfO₂ with an oxide layer of 50% Ca and 50% Nb, at 3.6×10¹⁴ cations/cm²", "family": "thinner and thicker dipole layers between amorphous silica and largely crystalline hafnia", "design": {"dopant": "Ca", "codopant": "Nb", "share": 50, "cations": 4}, "added_cations_1e14_per_cm2": {"Ca": 1.81, "Nb": 1.81}, "method": "Learned potentials made this structure. NEP89 quenched the two films, and PET-MAD relaxed them, and then, with every mass set to 25 u, melted the middle of the stack at 5000 K, held it at 3200 K for 4.5 ps, cooled it to 1400 K in 9 ps and then to 100 K, and relaxed it. r²SCAN at 500 eV (PAW, Γ point, dipole correction) then relaxed it for up to 12 steps, towards 0.12 eV/Å. Atoms tagged 0 stayed where the potentials put them, and those tagged 2 moved as one body. The undoped stacks' and crystalline oxides' values were calculated beforehand in the DFT code, with the same PAW files. A threshold shift is the vacuum step of a blank, which is the same stack with a layer of HfO₂, less this stack's. The blank's layer has as many cations as this one. What HSE06 adds to the blank is taken from a blank with eight. No cell was tested for whether bonds still join the silica to the hafnia.", "check_against_measurements": "At this dose the method failed its check. With La, Al and Y, mean shifts from the blank were 0.165 V off, where predicting no shift gives 0.166, though the three came out in the measured order. From the stack with no layer, which wasn't the check's zero, they were 0.05 V off. The measured values were interpolated or scaled from other doses, and the other elements and quantities are unchecked at this one. No measured shift was compared for Ca. No measured shift was compared for Nb.", "limits": "There is no silicon channel, gate metal or fixed charge, and the layer was put at the interface by hand. The potentials have no explicit long-range electrostatics. PET-MAD's energies favour large dipoles more than r²SCAN's do, so it probably exaggerates differences between layers. The slab's free faces can set its gap. The melt's height is fixed by an assumed volume for each oxide, which the added thickness mostly repeats.", "note": "This is one small glass. Its step scatters from glass to glass by 0.6 to 1.2 V, depending on the layer, so only the mean of many is a prediction. A state's shares are as the DFT code divides it among the atoms, and another division would give other shares.", "zero_of_the_shifts": "The blank only adds HfO₂ to HfO₂, which should shift nothing, yet its vacuum step lies 0.21 ± 0.05 V from that of the stack with no layer, for an unknown cause. So the zero of these shifts is unsure by about that much, and those from the blank were mostly more negative than the measured ones.", "threshold_shift_of_all_cells_V": {"mean": -0.224, "standard_error": 0.067, "cells": 128, "mean_from_the_stack_with_no_layer": -0.011}, "r2SCAN": {"vacuum_step_hafnia_less_silica_eV": -1.627, "slab_gap_eV": 3.322, "highest_filled_state_shares": {"Si": 0.0, "O": 0.94, "Hf": 0.05, "Nb": 0.01, "Ca": 0.0}, "lowest_empty_state_shares": {"Si": 0.01, "O": 0.34, "Hf": 0.07, "Nb": 0.56, "Ca": 0.01}, "threshold_shift_V": 0.474, "largest_force_left_eV_per_angstrom": 0.423, "dopants": {"Ca": {"effective_coordination_number": 4.79, "oxygen_bond_angstrom": 2.355, "share_of_its_oxygens_on_Si": 0.3, "share_of_its_oxygens_on_Hf": 0.7}, "Nb": {"effective_coordination_number": 5.13, "oxygen_bond_angstrom": 1.958, "share_of_its_oxygens_on_Si": 0.45, "share_of_its_oxygens_on_Hf": 0.64}}, "Si_O_Si_bridges": 42, "oxygens_on_one_Si": 12, "O_O_bonds": 0}, "structure_from_the_learned_potentials": {"cell_angstrom": [10.5, 10.5, 28.0], "elements": "Si O O O O Si O Si O O O O O O O O Si O O O O Si Si O Si Si Si Si O O O O O O O O O Si O O O Si Si O O O Si O Si Si Si Si O O Si O O O O O O O Si Si O O Si Si O Si O O Hf O O O Hf O O Hf O Hf Hf Hf O O O Hf Hf Hf O O O O O O O O O O O Hf O Hf Hf O O O Hf Hf O Hf O Hf O O O O O Hf Hf O O O O O Hf O O O O Hf Hf O Hf O O O O O O O Hf Hf Nb O Nb Ca O O O Ca O O O", "tags": "11111001100110100000000001110111011111111100100110011011011010110000000121211111112121121212121212212222112111111121222221222111221221112222122211111111111", "positions_angstrom": [[0.223, 8.494, 13.766], [6.192, 3.99, 11.412], [6.953, 3.296, 16.277], [2.845, 7.161, 11.726], [4.066, 10.49, 10.486], [8.188, 0.898, 6.865], [1.486, 5.811, 5.216], [2.657, 0.41, 11.154], [9.494, 7.501, 14.225], [5.612, 6.841, 7.212], [10.018, 4.666, 8.475], [8.253, 3.134, 10.093], [0.463, 5.979, 12.178], [2.063, 1.444, 7.836], [8.645, 9.209, 10.522], [3.98, 1.221, 5.887], [5.26, 0.381, 6.458], [0.76, 6.857, 7.531], [5.217, 0.581, 8.058], [10.128, 4.132, 5.969], [8.543, 2.496, 7.191], [6.962, 6.324, 8.011], [1.515, 7.2, 6.125], [6.756, 0.891, 6.053], [4.861, 9.972, 9.167], [1.884, 5.998, 11.322], [9.574, 2.329, 10.658], [6.302, 2.193, 15.245], [9.312, 0.175, 5.89], [2.569, 2.029, 11.221], [8.45, 5.337, 11.535], [2.564, 4.565, 11.65], [3.102, 7.544, 6.339], [10.472, 9.02, 12.259], [4.286, 3.17, 12.944], [2.399, 0.008, 12.727], [6.24, 9.409, 9.772], [9.781, 4.898, 12.36], [1.545, 10.414, 10.081], [10.436, 1.796, 9.366], [6.79, 5.444, 9.395], [5.781, 3.844, 12.945], [1.259, 4.335, 5.929], [4.125, 8.691, 8.474], [1.505, 5.875, 9.765], [7.865, 5.227, 7.145], [2.407, 1.551, 6.206], [8.272, 9.898, 13.28], [9.279, 6.12, 15.116], [0.943, 5.465, 8.352], [9.067, 4.085, 7.224], [7.723, 9.167, 9.198], [6.698, 2.763, 13.758], [0.387, 9.993, 7.755], [9.127, 9.917, 11.904], [9.48, 4.863, 14.014], [1.448, 0.438, 5.51], [9.338, 1.007, 11.567], [4.663, 7.171, 16.082], [7.754, 7.709, 8.444], [10.21, 3.424, 11.749], [8.077, 10.421, 8.21], [7.451, 4.502, 10.544], [2.767, 3.165, 12.331], [0.643, 8.482, 5.572], [5.111, 9.277, 6.133], [0.287, 9.986, 6.132], [4.492, 8.036, 7.017], [2.027, 2.975, 5.472], [0.948, 0.635, 8.756], [1.867, 4.512, 7.432], [0.093, 9.799, 14.759], [8.406, 9.699, 21.246], [10.371, 6.188, 16.273], [4.525, 9.692, 22.732], [2.992, 3.1, 19.035], [1.037, 3.849, 18.337], [3.284, 9.552, 16.535], [5.278, 0.64, 17.545], [3.73, 7.895, 18.156], [7.772, 6.021, 15.838], [8.53, 9.803, 15.294], [0.571, 0.938, 22.343], [0.083, 7.302, 17.961], [7.291, 0.95, 20.962], [8.452, 6.185, 18.74], [6.947, 8.593, 15.672], [5.823, 0.945, 22.356], [5.519, 5.466, 15.756], [3.163, 6.184, 21.252], [3.2, 9.664, 19.126], [1.716, 9.686, 22.77], [9.171, 0.852, 16.477], [4.525, 6.187, 22.733], [5.701, 8.556, 17.96], [1.718, 6.183, 22.77], [0.822, 1.722, 18.331], [6.971, 6.199, 22.784], [1.72, 2.684, 22.769], [1.896, 7.771, 17.489], [4.575, 4.443, 20.768], [0.574, 7.936, 22.347], [4.572, 0.94, 20.771], [0.572, 4.436, 22.346], [9.509, 0.721, 18.438], [8.288, 2.359, 19.078], [4.528, 2.695, 22.725], [3.487, 5.105, 14.634], [7.848, 4.126, 17.987], [7.324, 7.433, 17.478], [1.724, 3.658, 16.44], [6.268, 1.112, 19.087], [1.943, 0.954, 15.753], [1.996, 0.098, 17.831], [9.818, 0.95, 20.759], [3.592, 6.139, 19.084], [9.823, 7.944, 20.763], [4.576, 7.935, 20.774], [9.776, 9.699, 22.717], [5.822, 4.446, 22.358], [8.409, 6.199, 21.252], [4.284, 9.56, 14.307], [7.294, 7.947, 20.966], [6.971, 2.697, 22.778], [6.968, 9.697, 22.775], [7.861, 10.18, 19.032], [4.516, 4.37, 18.696], [4.652, 2.16, 15.314], [2.045, 0.936, 20.955], [9.777, 6.194, 22.725], [6.044, 3.084, 18.892], [8.407, 2.7, 21.247], [3.161, 9.686, 21.253], [0.797, 5.682, 18.84], [5.345, 9.706, 16.131], [4.281, 4.202, 16.736], [9.82, 4.447, 20.762], [2.049, 7.934, 20.962], [7.293, 4.452, 20.967], [2.045, 4.435, 20.956], [0.357, 9.674, 18.364], [9.779, 2.695, 22.719], [5.824, 7.943, 22.36], [3.161, 2.687, 21.248], [3.154, 3.43, 15.219], [9.007, 8.419, 17.028], [2.487, 10.012, 14.596], [10.483, 2.496, 15.458], [6.769, 0.633, 15.366], [5.847, 5.261, 13.739], [6.18, 5.554, 17.781], [3.852, 7.203, 13.594], [9.696, 3.726, 17.376], [1.912, 2.931, 13.731], [1.796, 8.179, 14.162]]}, "structure_after_r2SCAN": {"cell_angstrom": [10.5, 10.5, 28.0], "elements": "Si O O O O Si O Si O O O O O O O O Si O O O O Si Si O Si Si Si Si O O O O O O O O O Si O O O Si Si O O O Si O Si Si Si Si O O Si O O O O O O O Si Si O O Si Si O Si O O Hf O O O Hf O O Hf O Hf Hf Hf O O O Hf Hf Hf O O O O O O O O O O O Hf O Hf Hf O O O Hf Hf O Hf O Hf O O O O O Hf Hf O O O O O Hf O O O O Hf Hf O Hf O O O O O O O Hf Hf Nb O Nb Ca O O O Ca O O O", "tags": "11111001100110100000000001110111011111111100100110011011011010110000000121211111112121121212121212212222112111111121222221222111221221112222122211111111111", "positions_angstrom": [[0.379, 8.414, 13.604], [6.155, 3.808, 11.238], [7.106, 3.089, 15.982], [2.862, 7.198, 11.626], [4.07, 10.531, 10.453], [8.188, 0.898, 6.865], [1.486, 5.811, 5.216], [2.655, 0.415, 11.117], [9.62, 7.468, 14.137], [5.612, 6.841, 7.212], [10.018, 4.666, 8.475], [8.259, 3.072, 10.01], [0.463, 5.969, 12.046], [2.063, 1.444, 7.836], [8.688, 9.171, 10.456], [3.98, 1.221, 5.887], [5.26, 0.381, 6.458], [0.76, 6.857, 7.531], [5.217, 0.581, 8.058], [10.128, 4.132, 5.969], [8.543, 2.496, 7.191], [6.962, 6.324, 8.011], [1.515, 7.2, 6.125], [6.756, 0.891, 6.053], [4.861, 9.972, 9.167], [1.93, 6.004, 11.266], [9.59, 2.299, 10.577], [6.386, 1.953, 15.026], [9.312, 0.175, 5.89], [2.493, 2.036, 11.098], [8.42, 5.252, 11.456], [2.644, 4.597, 11.645], [3.102, 7.544, 6.339], [10.571, 8.965, 12.118], [4.27, 2.991, 12.822], [2.48, 0.013, 12.686], [6.243, 9.406, 9.775], [9.804, 4.859, 12.216], [1.532, 10.394, 10.068], [10.429, 1.795, 9.283], [6.77, 5.423, 9.37], [5.816, 3.553, 12.773], [1.259, 4.335, 5.929], [4.125, 8.691, 8.474], [1.587, 5.833, 9.72], [7.865, 5.227, 7.145], [2.407, 1.551, 6.206], [8.376, 9.825, 13.168], [9.422, 6.022, 14.961], [0.943, 5.465, 8.352], [9.067, 4.085, 7.224], [7.718, 9.165, 9.178], [6.727, 2.393, 13.477], [0.387, 9.993, 7.755], [9.232, 9.874, 11.798], [9.534, 4.796, 13.849], [1.448, 0.438, 5.51], [9.413, 0.975, 11.496], [4.908, 7.068, 15.835], [7.754, 7.709, 8.444], [10.267, 3.41, 11.6], [8.077, 10.421, 8.21], [7.428, 4.419, 10.46], [2.741, 3.139, 12.224], [0.643, 8.482, 5.572], [5.111, 9.277, 6.133], [0.287, 9.986, 6.132], [4.492, 8.036, 7.017], [2.027, 2.975, 5.472], [0.948, 0.635, 8.756], [1.867, 4.512, 7.432], [0.29, 9.732, 14.592], [8.599, 9.203, 20.858], [10.581, 5.982, 16.044], [4.718, 9.196, 22.344], [3.288, 2.344, 18.639], [1.008, 3.689, 18.172], [3.326, 9.399, 16.323], [5.132, 0.315, 17.381], [4.006, 7.461, 17.979], [7.944, 5.923, 15.714], [8.686, 9.626, 15.127], [0.764, 0.441, 21.955], [0.562, 7.151, 17.633], [7.484, 0.454, 20.575], [8.511, 5.743, 18.61], [7.19, 8.406, 15.623], [6.016, 0.449, 21.968], [5.752, 5.315, 15.558], [3.356, 5.687, 20.864], [3.407, 9.212, 18.826], [1.91, 9.189, 22.382], [9.344, 0.662, 16.257], [4.719, 5.69, 22.346], [5.903, 8.281, 17.81], [1.911, 5.686, 22.382], [0.895, 1.574, 18.172], [7.164, 5.702, 22.396], [1.914, 2.188, 22.382], [2.346, 7.199, 17.012], [4.769, 3.946, 20.38], [0.767, 7.44, 21.959], [4.765, 0.444, 20.383], [0.766, 3.939, 21.958], [9.881, 0.223, 18.123], [8.482, 1.893, 18.711], [4.722, 2.198, 22.337], [3.582, 4.975, 14.448], [7.949, 3.797, 17.802], [7.631, 7.263, 17.442], [1.908, 3.536, 16.349], [6.53, 0.651, 18.686], [2.169, 0.959, 15.648], [2.612, 0.309, 17.754], [10.012, 0.453, 20.371], [3.732, 5.616, 18.773], [10.016, 7.448, 20.375], [4.769, 7.439, 20.386], [9.969, 9.203, 22.329], [6.015, 3.949, 21.97], [8.602, 5.702, 20.864], [4.391, 9.363, 14.134], [7.487, 7.451, 20.578], [7.164, 2.2, 22.39], [7.161, 9.2, 22.387], [8.094, 9.695, 18.667], [4.673, 3.868, 18.34], [4.747, 1.96, 15.123], [2.238, 0.439, 20.567], [9.97, 5.697, 22.337], [6.237, 2.629, 18.557], [8.6, 2.203, 20.859], [3.355, 9.19, 20.865], [0.945, 5.551, 18.705], [5.438, 9.371, 15.919], [4.496, 3.998, 16.413], [10.013, 3.951, 20.374], [2.242, 7.438, 20.574], [7.486, 3.956, 20.58], [2.238, 3.938, 20.569], [0.99, 9.536, 17.932], [9.972, 2.199, 22.331], [6.017, 7.446, 21.973], [3.354, 2.191, 20.86], [3.258, 3.286, 15.02], [9.339, 8.23, 16.942], [2.588, 9.904, 14.545], [10.655, 2.315, 15.302], [6.853, 0.407, 15.298], [6.035, 4.923, 13.608], [6.302, 5.237, 17.591], [3.914, 7.077, 13.475], [9.819, 3.578, 17.164], [1.875, 2.898, 13.602], [1.91, 8.055, 14.029]]}, "run_times": ["melt and quench of 2 cells with the learned potential PET-MAD, 64 runs (155 atoms): 2,238 to 5,243 s each on 4 vCPUs (AMD EPYC, Intel Xeon).", "r²SCAN relaxation, 128 runs (155 atoms): 98 to 640 s each on 16 vCPUs (AMD EPYC, Intel Xeon).", "HSE06 single point, 4 runs (155 atoms): 400 to 647 s each on 16 vCPUs (AMD EPYC)."]}